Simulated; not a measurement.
{"formula": "Tl3MnCl6", "space_group": "P-1", "property": "relaxed structure and formation energy", "method": {"name": "r²SCAN+U+rVV10 (U = 1.7 eV on Mn)", "program": "our DFT code", "known_error": "On oxides and halides with a U in our tests, it missed measured formation enthalpies by 0.03 eV per atom and volumes by 2% on average. Its competing phases and elements may have used any of our builds. Put on one zero, their energies agreed within 0.13 meV per atom in nine of ten, but about one magnetic run in fifty ended in another state."}, "notes": ["A learned potential took the relaxation's first steps, and DFT finished it. No distortion of lower symmetry was looked for, except any that an order of spins or orbitals brings, so the crystal may be unstable against one.", "The values with spin–orbit coupling rest on a further run, with no atom moved and the spins started along c. All the others leave it out. In our tests on six compounds, our DFT code and VASP differed by 0.01 eV per atom on average in the coupling's effect on the formation energy.", "The hull is built from a list of measured and predicted phases of these elements, in the same method. Most of those were relaxed by a learned potential and then loosely by DFT, which in a few left the potential's cell as it was.", "The energies of the metals with a U, and of O₂, F₂ and Cl₂, each have a shift that is fitted to measured formation enthalpies.", "A label such as Tl1 counts that element's sites, in the structure's order.", "The formation energy is relative to hcp Tl, Mn's fitted energy and Cl₂'s fitted energy.", "Its gap is called direct or indirect in the zone of the magnetic cell, which is twice as large as the crystal's primitive cell and folds its bands.", "In our tests on five chlorides and bromides, the gap in r²SCAN with a U was up to 1.5 eV too narrow.", "r²SCAN+U+rVV10 can choose the wrong magnetic order, or give one to a crystal that really has none."], "caution": "Some of these results are doubtful; see the notes after them.", "structure": {"cell": {"a": 6.933, "b": 12.733, "c": 13.084, "alpha": 72.78, "beta": 88.66, "gamma": 88.82}, "sites": [["Tl", "1a", 0, 0, 0], ["Tl", "1e", 0.5, 0.5, 0], ["Tl", "1f", 0.5, 0, 0.5], ["Tl", "1g", 0, 0.5, 0.5], ["Tl", "2i", 0.0074, 0.1552, 0.596], ["Tl", "2i", 0.0362, 0.6708, 0.0787], ["Tl", "2i", 0.4646, 0.3987, 0.33], ["Tl", "2i", 0.4656, 0.9279, 0.8446], ["Mn", "2i", 0.0117, 0.7492, 0.746], ["Mn", "2i", 0.4764, 0.2623, 0.7435], ["Cl", "2i", 0.0847, 0.6404, 0.6079], ["Cl", "2i", 0.0953, 0.1349, 0.1454], ["Cl", "2i", 0.1512, 0.4137, 0.146], ["Cl", "2i", 0.1812, 0.1591, 0.8043], ["Cl", "2i", 0.1948, 0.917, 0.6114], ["Cl", "2i", 0.2065, 0.6286, 0.3334], ["Cl", "2i", 0.2855, 0.1574, 0.3774], ["Cl", "2i", 0.3059, 0.3849, 0.5696], ["Cl", "2i", 0.3178, 0.7008, 0.836], ["Cl", "2i", 0.3469, 0.8556, 0.1047], ["Cl", "2i", 0.3734, 0.3966, 0.8324], ["Cl", "2i", 0.4476, 0.8705, 0.3744]], "relaxed_in": "r²SCAN+U+rVV10 (U = 1.7 eV on Mn)", "before_relaxation": {"source": "a calculated one from the Alexandria database", "space_group": "P2_1/c", "cell": {"a": 7.195, "b": 7.658, "c": 13.16, "beta": 122.75}, "sites": [["Tl", "2a", 0, 0, 0], ["Tl", "4e", 0.2626, 0.0754, 0.7556], ["Mn", "2d", 0.5, 0, 0.5], ["Cl", "4e", 0.1731, 0.031, 0.2712], ["Cl", "4e", 0.2696, 0.6508, 0.0412], ["Cl", "4e", 0.3977, 0.238, 0.0449]]}}, "values": {"formation_energy_eV_per_atom": -1.231, "energy_above_hull_meV_per_atom": 49, "band_gap_eV": 0.43, "gap_is_direct": false, "least_direct_gap_eV": 0.53, "density_g_per_cm3": 5.31, "volume_Å3_per_atom": 27.57, "magnetic_order": "antiferromagnetic", "kind_of_order_is_decided_in_this_method": true, "net_moment_μB_per_formula_unit": 0.0, "formation_energy_with_spin_orbit_eV_per_atom": -1.18, "band_gap_with_spin_orbit_eV": 0.44, "dimensions_of_bonding": 3, "is_polar": false, "nearest_neighbours_Å": {"Mn–Cl": 2.42, "Tl–Cl": 2.58}, "neighbours": {"Tl1 and Tl2": "6 Cl at 3.01 to 3.09 Å [TlCl₆ octahedron, angles 77 to 103°]", "Tl3 and Tl4": "6 Cl at 2.58 to 2.71 Å [TlCl₆ octahedron]", "Tl5": "8 Cl at 3.02 to 3.55 Å [1 more Cl at 3.80 Å]", "Tl6 and Tl8": "8 Cl at 3.08 to 3.76 Å [more Cl from 3.98 Å]", "Tl7": "7 Cl at 3.05 to 3.41 Å [2 more Cl at 3.78 to 3.89 Å]", "Mn1 and Mn2": "6 Cl at 2.42 to 2.68 Å [MnCl₆ octahedron, uneven bonds, angles 81 to 98°]", "Cl1 and Cl12": "1 Mn at 2.62 to 2.64 Å and 3 Tl (1 at 2.67 to 2.69 and 2 at 3.18 to 3.28 Å)", "Cl2 and Cl11": "1 Mn at 2.42 to 2.43 Å and 3 Tl at 3.01 to 3.36 Å", "Cl3 and Cl9": "1 Mn at 2.42 to 2.43 Å and 4 Tl (3 at 3.06 to 3.24 and 1 at 3.61 to 3.69 Å)", "Cl4 and Cl10": "1 Mn at 2.44 Å and 4 Tl at 3.02 to 3.42 Å", "Cl5 and Cl6": "4 Tl (1 at 2.60 to 2.71 and 3 at 3.23 to 3.66 Å) and 1 Mn at 2.64 to 2.66 Å", "Cl7": "3 Tl (1 at 2.62, 1 at 3.22 and 1 at 3.41 Å) and 1 Mn at 2.68 Å", "Cl8": "3 Tl (1 at 2.58, 1 at 3.25 and 1 at 3.55 Å) and 1 Mn at 2.64 Å"}, "lowest_mixture_of_other_formulas": [{"formula": "Tl2Cl3", "space_group": "Pnma", "share_of_atoms": 0.5, "formation_energy_eV_per_atom": -1.08, "structure_is_from": "the Materials Project"}, {"formula": "TlMnCl3", "space_group": "Pnma", "share_of_atoms": 0.5, "formation_energy_eV_per_atom": -1.48, "structure_is_from": "the Materials Project"}], "energy_above_that_mixture_meV_per_atom": 49}, "notes_on_the_results": {"notes": ["The crystal's relaxation began in space group P2_1/c with 20 atoms in the primitive cell, and didn't keep that symmetry.", "Through its 6 to 8 Cl, each Tl shares faces with 1 to 2 Tl and 0 to 1 Mn, edges with 2 to 6 Tl and 0 to 3 Mn, and corners with 2 to 7 Tl and 1 to 6 Mn. Through its 6 Cl, Mn1 shares faces with 2 Tl, edges with 4 Tl, and corners with 8 Tl. Through its 6 Cl, Mn2 shares a face with 1 Tl, edges with 5 Tl, and corners with 8 Tl.", "Another structure of this formula, one from Alexandria in space group P2_1/c, lies 7 meV per atom above the crystal.", "Against the structure on which the magnetic orders were first compared, the lowest one's relaxation strains the crystal by up to 2.9% and shifts atoms by up to 0.52 Å.", "Occupations of the d shells' natural orbitals, out of 1 for each spin, with U = 1.7 eV on Mn: Mn1, majority 1.00 × 3, 0.98 × 2 and minority 0.10 × 2, 0.03 × 3; Mn2, majority 1.00 × 3, 0.98 × 2 and minority 0.10 × 2, 0.03 × 3.", "The electrons with a U may settle in several states, and this is the lowest that a search found in this cell.", "Spin–orbit coupling changes the gap by at most a third, and on average narrows the direct gaps by under a third of the least one, so the bands are taken not to be inverted by it. Its band edges weren't searched for again with spin–orbit coupling, so its gap with that may be too wide."]}, "run_times": {"relaxation_and_ground_state": ["The learned potential PET-OMat, first guess at the structure, which DFT may not use (20 atoms): 10 s on 4 vCPUs (AMD EPYC).", "Our DFT code, r²SCAN+U+rVV10 single point, 23 runs (spin-polarised): from 7 s (20 atoms, 18 k-points) to 63 s (40 atoms, 16 k-points, light settings) on 16 vCPUs, summing to 7.8 min.", "Our DFT code, r²SCAN+U+rVV10 search for the lowest filling of the orbitals, 2 runs (20 atoms, spin-polarised, light settings): 56 s (6 k-points) and 76 s (4 k-points) on 4 vCPUs (Intel Xeon).", "Our DFT code, r²SCAN+U+rVV10 search for the lowest filling of the orbitals (80 atoms, 3 k-points, spin-polarised, light settings): 43 s on 16 vCPUs (AMD EPYC).", "Our DFT code, r²SCAN+U+rVV10 relaxation, 13 runs (spin-polarised): from 31 s (20 atoms, 72 k-points, 5 steps) to 8.9 min (80 atoms, 24 k-points, 18 steps) on 16 vCPUs, summing to 42 min.", "Our DFT code, r²SCAN+U+rVV10 single point with band energies, 3 runs (80 atoms, spin-polarised): from 67 s (6 k-points, bands at 15 k-points) to 4.4 min (48 k-points, bands at 53 k-points) on 16 vCPUs (AMD EPYC), summing to 8.2 min.", "Our DFT code, r²SCAN+U+rVV10+SOC single point with band energies (80 atoms, 6 k-points, bands at 15 k-points): 14 min on 16 vCPUs (Intel Xeon).", "Together these used 20 vCPU-hours."]}}